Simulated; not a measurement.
{"formula": "BaSrCu2O4", "space_group": "Amm2", "property": "band gap and magnetic moments under pressure", "method": {"name": "r²SCAN, from cells of slightly less and more volume with the shape and atoms relaxed, at 0 K", "program": "dft", "known_error": "In our tests of r²SCAN on nine mostly stiff crystals without moments, the gap's dE/d ln V was on average 1.0 eV from the measured one and its dE/dP 7 meV per GPa, though a soft crystal's error per GPa can be many times that, and those tests say nothing of a magnet's slopes."}, "notes": ["The remaining notes are on the crystal's structure and ground state.", "r²SCAN can choose the wrong magnetic order, or give one to a crystal that really has none."], "caution": "Some of these results are doubtful; see the notes after them.", "structure": {"cell": {"a": 3.974, "b": 3.785, "c": 16.406}, "sites": [["Ba", "2a", 0, 0, 0], ["Sr", "2b", 0.5, 0, 0.3319], ["Cu", "2a", 0, 0, 0.7288], ["Cu", "2b", 0.5, 0, 0.6064], ["O", "2a", 0, 0, 0.6151], ["O", "2a", 0, 0, 0.8427], ["O", "2b", 0.5, 0, 0.4887], ["O", "2b", 0.5, 0, 0.7226]], "relaxed_in": "r²SCAN", "starting_structure": "a calculated one from the Open Quantum Materials Database"}, "values": {"gap_slope_with_pressure_meV_per_GPa": -3.1, "gap_slope_with_log_volume_eV": 0.27, "least_direct_gap_slope_with_log_volume_eV": 0.15, "log_moment_slope_with_log_volume": -0.05, "hydrostatic_bulk_modulus_GPa": 86.5}, "ground_state": {"method": "r²SCAN", "program": "dft", "energy_above_hull_meV_per_atom": 21, "band_gap_eV": 0.98, "magnetic_order": "antiferromagnetic"}, "notes_on_the_results": {"notes": ["With 2% less and more volume (steps of 0.02 in ln V), and the shape and atoms relaxed, in the same magnetic order, the pressure changes by +1.80 and −1.65 GPa, which is a bulk modulus of 86.5 GPa. Each 1% of volume changes a by 0.26%, b by 0.63% and c by 0.11%.", "The r²SCAN gap changes by −5 meV when squeezed and by +5 meV when stretched, so dE/d ln V is 0.27 eV and dE/dP is −3.1 meV per GPa.", "The least direct gap changes by −4 meV when squeezed and by +2 meV when stretched, so its dE/d ln V is 0.15 eV and its dE/dP is −1.7 meV per GPa.", "The integral of the spin density's size, which is 0.18 μB per atom, changes by +0.09% when squeezed and by −0.12% when stretched, so d ln m/d ln V is −0.05.", "A slope of under 1 eV in the volume is within the method's error, so even its sign is unsure.", "The remaining notes are on the crystal's structure and ground state.", "Without a U, the gap in r²SCAN of a compound with moments on an open d shell can be several times too narrow."]}, "run_times": {"this_property": ["r²SCAN relaxation in a fixed cell, 9 runs (16 atoms, 196 k-points, spin-polarised): from 46 s (2 steps) to 94 s (5 steps) on 16 vCPUs (AMD EPYC), summing to 10 min.", "r²SCAN single point with band energies, 3 runs (16 atoms, 196 k-points, bands at 99 k-points, spin-polarised): 46 to 66 s each on 16 vCPUs (AMD EPYC), summing to 2.7 min.", "Together these used 3.4 vCPU-hours."]}}